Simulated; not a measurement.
{"formula": "Li2CuScO4", "space_group": "I-4m2", "property": "relaxed structure and formation energy", "method": {"name": "r²SCAN", "program": "dft", "known_error": "On oxides and halides in our tests, it missed measured formation enthalpies by 0.07 eV per atom and volumes by 1% on average."}, "notes": ["A learned potential took the relaxation's first steps, and DFT finished it. No distortion of lower symmetry was looked for, except any that an order of spins or orbitals brings, so the crystal may be unstable against one.", "The hull is built from a list of measured and predicted phases of these elements, in the same method. Most of those were relaxed by a learned potential and then loosely by DFT, which in a few left the potential's cell as it was.", "In our tests the cohesive energies of 22 transition metals missed by 0.4 eV per atom on average, and a compound carries its elements' errors in proportion.", "A label such as Li1 counts that element's sites, in the structure's order.", "Our list of phases has no other structure of this formula, so none was compared.", "Its gap is called direct or indirect in the zone of the magnetic cell, which is twice as large as the crystal's primitive cell and folds its bands.", "r²SCAN can choose the wrong magnetic order, or give one to a crystal that really has none."], "caution": "Some of these results are doubtful; see the notes after them.", "values": {"formation_energy_eV_per_atom": -2.224, "energy_above_hull_meV_per_atom": 40, "cohesive_energy_eV_per_atom": 5.03, "band_gap_eV": 0.5, "gap_is_direct": true, "least_direct_gap_eV": 0.5, "density_g_per_cm3": 4.22, "volume_Å3_per_atom": 9.16, "magnetic_order": "antiferromagnetic", "kind_of_order_is_decided_in_this_method": true, "net_moment_μB_per_formula_unit": 0.0, "dimensions_of_bonding": 3, "is_polar": false, "nearest_neighbours_Å": {"Cu–O": 1.94, "Li–O": 2.07, "Sc–O": 2.08}, "neighbours": {"Li1": "6 O (4 at 2.07 and 2 at 2.35 Å) [LiO₆ octahedron, uneven bonds]", "Li2": "6 O (4 at 2.08 and 2 at 2.19 Å) [LiO₆ octahedron, angles 84 to 96°]", "Cu": "6 O (2 at 1.94 and 4 at 2.07 Å) [CuO₆ octahedron]", "Sc": "6 O (4 at 2.08 and 2 at 2.10 Å) [ScO₆ octahedron, angles 84 to 96°]", "O1": "1 Cu at 1.94 Å, 3 Li (2 at 2.08 and 1 at 2.35 Å) and 2 Sc at 2.08 Å", "O2": "3 Li (2 at 2.07 and 1 at 2.19 Å), 2 Cu at 2.07 Å and 1 Sc at 2.10 Å"}, "shortest_distances_of_other_pairs_Å": {"Li–Cu": 2.92, "Li–Sc": 2.92, "Li–Li": 2.98, "Cu–Sc": 2.98}, "lowest_mixture_of_other_formulas": [{"formula": "LiCuO2", "space_group": "P2_1/c", "share_of_atoms": 0.5, "formation_energy_eV_per_atom": -1.28, "structure_is_from": "OQMD"}, {"formula": "LiScO2", "space_group": "I4_1/amd", "share_of_atoms": 0.5, "formation_energy_eV_per_atom": -3.247, "structure_is_from": "the Materials Project"}], "energy_above_that_mixture_meV_per_atom": 40}, "structure": {"cell": {"a": 4.133, "c": 8.578}, "sites": [["Li", "2a", 0, 0, 0], ["Li", "2c", 0, 0.5, 0.25], ["Cu", "2b", 0, 0, 0.5], ["Sc", "2d", 0, 0.5, 0.75], ["O", "4e", 0, 0, 0.2742], ["O", "4f", 0, 0.5, 0.5054]], "relaxed_in": "r²SCAN", "before_relaxation": {"source": "a calculated one, made by putting other elements into a structure from the Materials Project or the Crystallography Open Database and relaxing it with the learned potential PET-OMat", "space_group": "I-4m2", "cell": {"a": 4.2, "c": 8.523}, "sites": [["Li", "2a", 0, 0, 0], ["Li", "2c", 0, 0.5, 0.25], ["Cu", "2b", 0, 0, 0.5], ["Sc", "2d", 0, 0.5, 0.75], ["O", "4e", 0, 0, 0.273], ["O", "4f", 0, 0.5, 0.504]]}}, "notes_on_the_results": {"notes": ["The formation energy is relative to bcc Li, fcc Cu, hcp Sc (ferromagnetic in r²SCAN, unlike the real metal; the moments lower it by about 40 meV per atom) and O₂ molecules.", "Without a U, the gap in r²SCAN of a compound with moments on an open d shell can be several times too narrow."]}, "run_times": {"relaxation_and_ground_state": ["r²SCAN single point, 8 runs: from 5 s (8 atoms, 392 k-points, light settings) to 62 s (16 atoms, 196 k-points, spin-polarised, light settings) on 4 vCPUs (AMD EPYC), summing to 3.3 min.", "r²SCAN single point, 3 runs (16 atoms, spin-polarised): from 24 s (216 k-points, light settings) to 44 s (7×7×7 k-mesh) on 16 vCPUs, summing to 96 s.", "r²SCAN relaxation (8 atoms, 600 k-points, 5 steps): 54 s on 4 vCPUs (AMD EPYC).", "r²SCAN relaxation, 2 runs (6 steps): 19 s (8 atoms, 1,152 k-points) and 81 s (16 atoms, 128 k-points, spin-polarised) on 16 vCPUs (AMD EPYC).", "r²SCAN single point with band energies, 3 runs (16 atoms, 7×7×7 k-mesh, spin-polarised): from 32 s (bands at 21 k-points) to 68 s (bands at 173 k-points) on 16 vCPUs (Intel Xeon), summing to 2.3 min.", "Together these used 1.8 vCPU-hours."]}}